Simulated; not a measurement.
{"formula": "CaZnOS", "space_group": "P6_3mc", "property": "surface energy and band edges", "of": {"face": "(1 0 -1 0)", "termination": "half a plane of Zn2O2, with CaS at 1.08 Å beneath it as cut"}, "method": {"name": "r²SCAN on a slab, with HSE06 for the band edges that are marked so", "program": "dft", "known_error": "In our tests on ten faces, ionisation energies were on average 0.4 eV off in HSE06 and 0.8 in r²SCAN, and up to 1.1 and 1.7 too low (MgO), and seven faces' affinities 0.3 and 0.4 eV off on average, and up to 0.9 and 1.2; the surface energy is untested."}, "notes": ["The cut leaves half of one plane on each side, and a face that ends in a whole plane can have very different values.", "The cut breaks 4.7 Ca–O (2.28 Å), 4.7 Ca–S (3.05 Å) and 4.7 Zn–S (2.35 Å) bonds per nm², for the two new faces together.", "The slab is bare and stoichiometric. A learned potential (PET-OMat) chose its cut and starting positions, from which r²SCAN relaxed it, with its middle held. A reconstruction may have been missed.", "The remaining notes are on the crystal's structure and ground state.", "The gap in r²SCAN is typically 20 to 30% too narrow, by our tests."], "structure": {"cell": {"a": 3.75, "c": 11.333}, "sites": [["Ca", "2b", "1/3", "2/3", 0], ["Zn", "2a", 0, 0, 0.229], ["O", "2a", 0, 0, 0.0616], ["S", "2b", "1/3", "2/3", 0.3107]], "relaxed_in": "r²SCAN", "starting_structure": "a calculated one from the Materials Project", "slab": {"atoms": 48, "thickness_A": 19.5, "surface_cell": {"a": 3.75, "b": 11.33, "gamma": 90.0}}}, "values": {"surface_energy_J_per_m2": 0.67, "ionisation_energy_eV": 5.51, "electron_affinity_eV": 2.12, "ionisation_energy_hse06_eV": 5.95, "electron_affinity_hse06_eV": 1.91, "gap_at_face_eV": 3.39, "tensile_surface_stress_averaged_over_directions_N_per_m": 0.6, "outer_atoms_move_out_from_slab_middle_A": {"Zn": -0.59, "O": -0.42}}, "ground_state": {"method": "r²SCAN", "program": "dft", "energy_above_hull_meV_per_atom": 5, "magnetic_order": "none"}, "run_times": {"this_property": ["The learned potential PET-OMat, first guess at the structure, which DFT may not use (8 atoms): 16 s on 4 vCPUs (Intel Xeon).", "The learned potential PET-OMat, screening and relaxations of candidate slabs, 4 runs (at most 128 atoms): from 32 s (1 face) to 6.2 min (13 faces) on 16 vCPUs, summing to 9.5 min.", "r²SCAN relaxation in a fixed cell, 4 runs (cell with vacuum): from 30 s (32 atoms, 10 k-points, 6 steps) to 47 s (72 atoms, 6 k-points, 4 steps) on 16 vCPUs (AMD EPYC), summing to 2.7 min.", "r²SCAN single point, 9 runs: from 10 s (8 atoms, 96 k-points) to 2.5 min (8 atoms, 1,575 k-points) on 4 vCPUs (AMD EPYC), summing to 8.7 min.", "r²SCAN single point, 7 runs (cell with vacuum): from 29 s (48 atoms, 8 k-points) to 9.6 min (88 atoms, 45 k-points) on 16 vCPUs (AMD EPYC), summing to 16 min.", "r²SCAN single point with band energies, 2 runs (cell with vacuum): 81 s (48 atoms, 12 k-points, bands at 21 k-points) and 99 s (72 atoms, 8 k-points, bands at 14 k-points) on 16 vCPUs (AMD EPYC).", "r²SCAN single point with band energies, 2 runs (8 atoms, bands at 1 k-point): 6 s (50 k-points) and 6 s (72 k-points) on 4 vCPUs (AMD EPYC).", "HSE06 single point (8 atoms, 50 k-points): 8 s on 16 vCPUs (AMD EPYC).", "HSE06 single point, 2 runs (cell with vacuum): 8.4 min (32 atoms, 8 k-points) and 14 min (48 atoms, 4 k-points) on 16 vCPUs (AMD EPYC).", "Together these used 15 vCPU-hours.", "These runs were for 4 cuts of its faces together."]}}